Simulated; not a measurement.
{"formula": "Mn4Ni15Ga", "space_group": "P4/mmm", "property": "orbital make-up of the electronic states", "method": {"name": "r²SCAN, with Löwdin's projections of the states", "program": "our DFT code", "known_error": "In our tests on 61 crystals, our DFT code and VASP agreed within 0.05 eV on a centre and 1 point on a share nine times in ten, but another choice of orbitals often changes a share by 10 to 60% of itself, and typically moves a centre by 0.1 eV, or by 0.3 for an early metal's d and 0.7 for a metal's p."}, "notes": ["Our DFT code projects the states on free atoms' orbitals, made orthogonal by Löwdin's method, and our own script averages over energy, so counts and shares are approximate.", "A shell's centre is the mean energy of the middle 80% of its filled states, over all its element's atoms, and its marks are the means around their 10% and 90% points. Its count includes its share of the bonds, so a formally empty shell has one too.", "Energies are from the Fermi level, and states are counted down to −12 eV, or −17 for Ga 4s and Ga 4p. A shell may have gaps between its marks, so its centre is a mean and needn't be a level. Weight in a distant band can pull a mark far out, and the centre too.", "Densities of states are of both spins, and are converged to about 5%, except beside narrow peaks and in dips. Those at the Fermi level are averaged over about 0.1 eV, so beside a steep edge they take in its tail.", "The rest of the states lies in shells that aren't named, such as most elements' outer s, or in no orbital, as between the atoms. Most metals' empty p shells aren't projected on, so their neighbours' counts and shares take in part of that weight.", "The remaining notes are on the crystal's structure and ground state.", "r²SCAN can give a metal moments that are too large, or that the real one lacks, and can choose the wrong order."], "values": {"filled_shells": {"Mn 3d": {"electrons_per_atom": 5.7, "centre_eV": -2.52, "lower_mark_eV": -4.6, "upper_mark_eV": -0.7}, "Ni 3d": {"electrons_per_atom": 8.8, "centre_eV": -2.08, "lower_mark_eV": -4.0, "upper_mark_eV": -0.7}, "Ga 4s": {"electrons_per_atom": 1.3, "centre_eV": -7.55, "lower_mark_eV": -10.0, "upper_mark_eV": -2.4}, "Ga 4p": {"electrons_per_atom": 2.6, "centre_eV": -4.34, "lower_mark_eV": -7.3, "upper_mark_eV": -1.5}}, "states_at_the_fermi_level_per_eV_per_atom": 0.46, "mean_states_per_eV_per_atom_in_ranges_from_the_fermi_level": {"−1.5 to 0 eV": 1.94, "−0.3 to 0 eV": 0.56, "0 to 0.3 eV": 0.48, "0 to 1.5 eV": 0.41}, "shares_at_the_fermi_level_percent": {"Ni 3d": 72, "Mn 3d": 9, "Ga 4p": 2, "Ga 4s": 1, "the rest": 17}, "states_at_the_fermi_level_per_eV_per_atom_of_its_element": {"Mn 3d": 0.2, "Ni 3d": 0.44, "Ga 4s": 0.066, "Ga 4p": 0.18}}, "structure": {"cell": {"a": 3.552, "c": 17.677}, "sites": [["Mn", "2g", 0, 0, 0.1993], ["Mn", "2g", 0, 0, 0.3998], ["Ni", "1c", 0.5, 0.5, 0], ["Ni", "2e", 0, 0.5, 0.5], ["Ni", "2h", 0.5, 0.5, 0.1988], ["Ni", "2h", 0.5, 0.5, 0.3997], ["Ni", "4i", 0, 0.5, 0.0991], ["Ni", "4i", 0, 0.5, 0.2994], ["Ga", "1a", 0, 0, 0]], "relaxed_in": "r²SCAN", "starting_structure": "a calculated one from the Alexandria database"}, "ground_state": {"method": "r²SCAN", "program": "our DFT code", "energy_above_hull_meV_per_atom": 1, "magnetic_order": "ferromagnetic"}, "notes_on_the_results": {"notes": ["Within 1.5 eV of the Fermi level the density of states, per eV and atom and averaged over about 0.1 eV, is highest (2.91) at −0.85 eV. Within 1.5 eV of the Fermi level it is lowest (0.20) at +0.95 eV."]}, "run_times": {"this_property": ["Our DFT code, r²SCAN single point with density of states (20 atoms, 300 k-points, 1,444-point k-mesh for the density of states, spin-polarised): 2.6 min on 16 vCPUs (Intel Xeon)."]}}